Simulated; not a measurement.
{"material": "amorphous SiO₂/largely crystalline HfO₂ with an oxide layer of 75% P and 25% Ti", "family": "dipole layers between amorphous silica and largely crystalline hafnia", "design": {"dopant": "P", "codopant": "Ti", "share": 25}, "added_cations_1e14_per_cm2": {"P": 5.44, "Ti": 1.81}, "method": "Learned potentials made this structure. NEP89 quenched the two films, and PET-MAD relaxed them, and then, with every mass set to 25 u, melted the middle of the stack at 5000 K, held it at 3200 K for 4.5 ps, cooled it to 1400 K in 9 ps and then to 100 K, and relaxed it. r²SCAN at 500 eV (PAW, Γ point, dipole correction) then relaxed it for up to 12 steps, towards 0.12 eV/Å. Atoms tagged 0 stayed where the potentials put them, and those tagged 2 moved as one body. The undoped stacks' and crystalline oxides' values were calculated beforehand in the DFT code, with the same PAW files. A threshold shift is the vacuum step of a blank, which is the same stack with a layer of HfO₂, less this stack's. Each film's order is measured by the strongest Bragg peak of its outermost 12 cations, which is 1 in a perfect crystal. With only that many atoms, even a glass has a sizeable peak by chance. They are mostly atoms that are held during the melt, so either film can be less ordered nearer the layer. A cell counts only if a chain of bonds to oxygen joins the silica to the hafnia. By our own rule, a bond is within 1.25 times the sum of two covalent radii, or 3.1 Å for Ag, Cd, Hg, Tl, Pb, Bi and Po. This test wasn't applied to the blank's cells, or to those of the check against measurements. In trials with P alone, no chain of bonds joined the silica to the hafnia in 3 of 16 cells. The shift of such a cell is that of two separate faces with the oxide between them, and not of a bonded gate stack.", "check_against_measurements": "This method missed its check: for six elements, differences between mean shifts were 0.32 V off, where 0.25 was allowed and predicting no change gives 0.44. That supports a large change's direction, and not its size. The other quantities are unchecked. No measured shift was compared for P. Measured with Ti alone, in other stacks: about +0.25 V for 1 nm of its oxide (Maeng et al., Applied Physics Letters 96, 082905, 2010).", "limits": "There is no silicon channel, gate metal or fixed charge, and the layer was put at the interface by hand. The potentials have no explicit long-range electrostatics. PET-MAD's energies favour large dipoles more than r²SCAN's do, so it probably exaggerates differences between layers. The slab's free faces can set its gap. The melt's height is fixed by an assumed volume for each oxide, which the added thickness mostly repeats.", "zero_of_the_shifts": "The blank only adds HfO₂ to HfO₂, which should shift nothing, yet its vacuum step lies 0.26 ± 0.05 V from that of the stack with no layer, for an unknown cause. So the zero of these shifts is unsure by about that much, and those from the blank were mostly more negative than the measured ones.", "threshold_shift_of_all_cells_V": {"mean": -0.419, "standard_error": 0.09, "cells": 112, "mean_from_the_stack_with_no_layer": -0.178}, "r2SCAN": {"vacuum_step_hafnia_less_silica_eV": -1.29, "slab_gap_eV": 3.658, "highest_filled_state_shares": {"O": 0.96, "Si": 0.0, "Hf": 0.04, "P": 0.0, "Ti": 0.0}, "lowest_empty_state_shares": {"O": 0.22, "Si": 0.0, "Hf": 0.03, "P": 0.01, "Ti": 0.73}, "threshold_shift_V": 0.405, "largest_force_left_eV_per_angstrom": 0.092, "dopants": {"P": {"effective_coordination_number": 3.94, "oxygen_bond_angstrom": 1.541, "share_of_its_oxygens_on_Si": 0.04, "share_of_its_oxygens_on_Hf": 0.74}, "Ti": {"effective_coordination_number": 4.06, "oxygen_bond_angstrom": 1.843, "share_of_its_oxygens_on_Si": 0.11, "share_of_its_oxygens_on_Hf": 0.44}}, "strongest_Bragg_peak_of_the_outermost": {"Hf": 1.0, "Si": 0.58}, "fewest_bonds_to_cut_to_part_the_films": 2, "Si_O_Si_bridges": 47, "oxygens_on_one_Si": 2, "O_O_bonds": 0}, "structure_from_the_learned_potentials": {"cell_angstrom": [10.5, 10.5, 30.0], "elements": "O Si O O O O Si O O O Si O O Si O O Si Si Si O O Si O O O Si Si O Si O O O Si O O Si Si O O Si O Si O Si O O O O Si Si O O Si O O Si O O Si O O O O O O O Si O O O Si O O O Hf O O O O O Hf O O Hf O O Hf O O O Hf O O O Hf O O O Hf O Hf O O O O O O O O O O O Hf O O Hf Hf Hf O O Hf O O Hf Hf Hf Hf Hf Hf Hf O O O Hf Hf Hf O O O O O O Hf O P P O O O O O Ti O P O O O O O O P O O O O O O P O Ti P", "tags": "010010001011001101110100101100110100100110001000000100100001011101101111112212221112112212212112212111222112122222112122222121222111111121111212111111111111111111111111111", "positions_angstrom": [[7.891, 5.193, 6.355], [9.308, 1.854, 10.407], [6.822, 0.282, 8.085], [1.609, 0.13, 8.035], [1.819, 1.482, 10.357], [0.536, 1.276, 5.914], [8.693, 3.921, 7.019], [8.406, 7.182, 8.056], [3.512, 8.867, 11.937], [0.491, 7.145, 7.948], [8.883, 4.724, 10.111], [7.789, 1.768, 9.897], [2.058, 3.404, 5.405], [9.74, 7.282, 8.995], [9.782, 6.095, 10.13], [7.039, 8.882, 9.955], [4.563, 2.6, 8.294], [2.176, 8.096, 11.463], [3.808, 4.069, 10.751], [7.385, 5.137, 10.521], [5.439, 8.671, 7.788], [9.855, 9.442, 11.18], [3.94, 5.146, 5.266], [1.858, 6.798, 5.676], [3.009, 5.109, 9.823], [4.308, 0.776, 5.965], [6.036, 5.946, 10.888], [0.88, 9.091, 11.631], [6.03, 9.64, 8.939], [7.02, 7.79, 5.882], [5.99, 9.721, 12.21], [3.813, 0.904, 12.037], [7.302, 1.797, 8.351], [9.788, 8.745, 9.703], [4.41, 7.724, 5.52], [0.564, 7.515, 6.352], [7.046, 8.649, 11.573], [9.622, 7.086, 5.724], [4.414, 2.258, 5.216], [2.526, 1.838, 11.787], [9.657, 0.569, 11.336], [1.221, 1.483, 8.838], [6.127, 2.892, 8.391], [3.434, 6.524, 6.002], [5.056, 4.793, 11.484], [3.928, 3.719, 7.339], [5.436, 10.142, 5.608], [4.317, 1.161, 7.557], [8.194, 6.815, 6.476], [3.628, 3.622, 5.75], [8.135, 2.38, 7.067], [1.825, 6.866, 12.47], [0.884, 2.815, 6.334], [3.536, 6.479, 7.612], [10.129, 1.575, 9.044], [1.424, 10.497, 6.413], [8.848, 4.271, 8.58], [2.868, 0.084, 5.677], [5.616, 8.594, 6.171], [9.489, 3.415, 10.933], [0.703, 9.109, 6.095], [6.497, 7.145, 11.88], [2.908, 3.404, 11.886], [4.824, 10.167, 9.918], [10.112, 3.799, 6.246], [4.09, 2.764, 9.811], [3.551, 6.516, 9.223], [1.507, 2.741, 7.85], [5.125, 6.629, 9.705], [8.598, 8.826, 12.043], [4.539, 10.052, 11.532], [2.562, 7.613, 9.94], [9.886, 4.647, 16.325], [6.145, 8.818, 20.581], [10.087, 0.602, 23.254], [8.339, 9.986, 22.967], [10.174, 0.522, 21.204], [6.587, 9.664, 24.779], [8.338, 7.262, 22.775], [8.334, 2.013, 22.768], [0.978, 3.592, 20.936], [7.562, 3.796, 17.257], [8.628, 7.249, 19.074], [4.836, 8.517, 24.356], [10.415, 5.675, 21.223], [8.415, 9.856, 19.728], [1.336, 8.518, 24.36], [1.335, 4.74, 22.97], [2.543, 1.702, 17.388], [4.836, 9.987, 22.965], [8.336, 3.264, 24.354], [1.405, 7.284, 18.363], [8.337, 4.738, 22.968], [1.581, 4.859, 19.517], [10.054, 8.3, 18.302], [3.087, 1.971, 24.724], [3.091, 7.222, 24.732], [9.848, 6.27, 14.392], [6.586, 5.851, 23.259], [3.077, 0.598, 21.227], [8.503, 1.513, 20.572], [9.827, 7.192, 16.629], [4.834, 4.739, 22.969], [6.583, 7.223, 24.727], [6.585, 1.972, 24.722], [3.188, 5.999, 21.18], [3.157, 3.292, 20.926], [4.832, 7.264, 22.772], [3.227, 4.784, 17.371], [4.834, 2.013, 22.768], [10.083, 1.97, 24.727], [1.336, 9.988, 22.967], [3.086, 0.602, 23.253], [1.333, 7.266, 22.778], [2.771, 8.529, 20.624], [4.571, 1.741, 20.427], [8.338, 8.516, 24.358], [4.024, 3.073, 16.568], [3.085, 9.664, 24.78], [1.333, 2.015, 22.77], [4.835, 3.264, 24.354], [10.088, 9.663, 24.783], [10.084, 7.221, 24.736], [1.376, 6.835, 20.494], [10.086, 5.854, 23.262], [1.444, 10.174, 20.508], [1.334, 3.266, 24.356], [6.588, 0.6, 23.252], [3.085, 5.854, 23.26], [8.974, 2.644, 16.256], [0.182, 8.496, 20.309], [4.642, 3.088, 18.826], [4.248, 6.587, 18.947], [7.787, 7.778, 20.749], [2.974, 6.862, 17.219], [3.591, 4.659, 19.459], [6.585, 4.412, 24.782], [6.476, 6.315, 21.099], [9.621, 3.095, 20.497], [6.52, 1.28, 21.017], [1.487, 1.777, 13.066], [10.085, 4.411, 24.784], [4.619, 7.616, 20.695], [3.084, 4.412, 24.784], [5.958, 1.185, 15.588], [7.039, 4.517, 15.995], [3.875, 8.606, 17.091], [2.141, 6.517, 15.361], [8.031, 1.356, 18.462], [5.179, 2.259, 14.837], [2.508, 2.922, 15.114], [4.88, 10.076, 17.478], [7.496, 1.297, 15.641], [7.976, 10.318, 18.303], [1.118, 10.323, 18.419], [10.47, 2.371, 14.858], [5.535, 4.65, 16.03], [5.461, 10.25, 15.473], [9.051, 9.812, 17.334], [5.385, 1.512, 17.052], [1.264, 1.388, 18.14], [1.078, 4.239, 13.626], [6.65, 9.682, 17.917], [1.378, 1.85, 19.62], [0.011, 1.95, 17.501], [7.747, 3.774, 14.861], [7.754, 5.986, 15.934], [9.365, 5.988, 15.845], [4.364, 0.246, 19.043], [1.186, 6.046, 13.96], [1.276, 2.826, 14.232]]}, "structure_after_r2SCAN": {"cell_angstrom": [10.5, 10.5, 30.0], "elements": "O Si O O O O Si O O O Si O O Si O O Si Si Si O O Si O O O Si Si O Si O O O Si O O Si Si O O Si O Si O Si O O O O Si Si O O Si O O Si O O Si O O O O O O O Si O O O Si O O O Hf O O O O O Hf O O Hf O O Hf O O O Hf O O O Hf O O O Hf O Hf O O O O O O O O O O O Hf O O Hf Hf Hf O O Hf O O Hf Hf Hf Hf Hf Hf Hf O O O Hf Hf Hf O O O O O O Hf O P P O O O O O Ti O P O O O O O O P O O O O O O P O Ti P", "tags": "010010001011001101110100101100110100100110001000000100100001011101101111112212221112112212212112212111222112122222112122222121222111111121111212111111111111111111111111111", "positions_angstrom": [[7.891, 5.193, 6.355], [9.306, 1.849, 10.41], [6.822, 0.282, 8.085], [1.609, 0.13, 8.035], [1.856, 1.472, 10.321], [0.536, 1.276, 5.914], [8.693, 3.921, 7.019], [8.406, 7.182, 8.056], [3.515, 8.777, 11.94], [0.491, 7.145, 7.948], [8.884, 4.718, 10.109], [7.79, 1.772, 9.894], [2.058, 3.404, 5.405], [9.74, 7.282, 8.995], [9.782, 6.095, 10.13], [7.051, 8.887, 9.948], [4.563, 2.6, 8.294], [2.162, 8.041, 11.437], [3.817, 4.047, 10.778], [7.382, 5.124, 10.496], [5.439, 8.671, 7.788], [9.866, 9.428, 11.175], [3.94, 5.146, 5.266], [1.858, 6.798, 5.676], [3.011, 5.095, 9.858], [4.308, 0.776, 5.965], [6.041, 5.925, 10.885], [0.89, 9.065, 11.622], [6.03, 9.64, 8.939], [7.02, 7.79, 5.882], [5.992, 9.689, 12.2], [3.812, 0.83, 12.017], [7.302, 1.797, 8.351], [9.791, 8.746, 9.693], [4.41, 7.724, 5.52], [0.564, 7.515, 6.352], [7.059, 8.63, 11.562], [9.622, 7.086, 5.724], [4.414, 2.258, 5.216], [2.549, 1.782, 11.755], [9.659, 0.551, 11.321], [1.221, 1.483, 8.838], [6.127, 2.892, 8.391], [3.434, 6.524, 6.002], [5.067, 4.778, 11.501], [3.928, 3.719, 7.339], [5.436, 10.142, 5.608], [4.317, 1.161, 7.557], [8.194, 6.815, 6.476], [3.628, 3.622, 5.75], [8.135, 2.38, 7.067], [1.755, 6.752, 12.343], [0.884, 2.815, 6.334], [3.536, 6.479, 7.612], [10.132, 1.58, 9.048], [1.424, 10.497, 6.413], [8.848, 4.271, 8.58], [2.868, 0.084, 5.677], [5.616, 8.594, 6.171], [9.488, 3.411, 10.93], [0.703, 9.109, 6.095], [6.513, 7.127, 11.866], [2.945, 3.34, 11.918], [4.807, 10.115, 9.916], [10.112, 3.799, 6.246], [4.105, 2.762, 9.815], [3.55, 6.492, 9.223], [1.507, 2.741, 7.85], [5.124, 6.596, 9.701], [8.611, 8.804, 12.031], [4.531, 9.975, 11.528], [2.562, 7.608, 9.904], [9.655, 4.341, 16.027], [5.863, 8.45, 20.385], [9.745, 0.224, 23.013], [7.998, 9.608, 22.726], [9.838, 0.167, 20.96], [6.246, 9.286, 24.538], [7.996, 6.884, 22.534], [7.993, 1.634, 22.526], [0.646, 3.228, 20.673], [7.368, 3.51, 17.036], [8.308, 6.887, 18.794], [4.495, 8.138, 24.115], [10.07, 5.312, 20.98], [8.113, 9.506, 19.443], [0.994, 8.14, 24.119], [0.994, 4.361, 22.728], [2.295, 1.303, 17.156], [4.494, 9.608, 22.723], [7.994, 2.885, 24.112], [1.101, 6.955, 18.155], [7.995, 4.359, 22.726], [1.283, 4.519, 19.296], [9.733, 7.97, 18.071], [2.746, 1.593, 24.482], [2.749, 6.844, 24.491], [9.608, 6.02, 14.129], [6.245, 5.473, 23.017], [2.738, 0.244, 20.983], [8.175, 1.154, 20.314], [9.601, 6.869, 16.389], [4.492, 4.36, 22.727], [6.242, 6.845, 24.486], [6.244, 1.593, 24.48], [2.872, 5.659, 20.95], [2.832, 2.944, 20.698], [4.491, 6.885, 22.531], [2.96, 4.482, 17.195], [4.492, 1.634, 22.526], [9.741, 1.592, 24.485], [0.994, 9.609, 22.726], [2.744, 0.224, 23.011], [0.991, 6.887, 22.536], [2.424, 8.18, 20.424], [4.24, 1.388, 20.202], [7.996, 8.137, 24.117], [3.78, 2.79, 16.413], [2.743, 9.286, 24.539], [0.991, 1.636, 22.529], [4.493, 2.885, 24.112], [9.746, 9.284, 24.542], [9.742, 6.842, 24.494], [1.04, 6.482, 20.268], [9.744, 5.475, 23.02], [1.106, 9.818, 20.277], [0.993, 2.887, 24.114], [6.246, 0.222, 23.011], [2.743, 5.475, 23.019], [8.71, 2.326, 16.002], [-0.162, 8.135, 20.089], [4.339, 2.751, 18.62], [3.939, 6.286, 18.747], [7.468, 7.352, 20.492], [2.682, 6.554, 17.037], [3.299, 4.339, 19.265], [6.244, 4.033, 24.54], [6.145, 5.923, 20.844], [9.288, 2.734, 20.237], [6.186, 0.934, 20.764], [1.431, 1.616, 12.943], [9.744, 4.032, 24.542], [4.283, 7.309, 20.484], [2.743, 4.033, 24.542], [5.674, 0.907, 15.386], [6.803, 4.226, 15.786], [3.571, 8.297, 16.853], [1.852, 6.237, 15.174], [7.752, 1.016, 18.176], [4.886, 1.994, 14.662], [2.201, 2.779, 15.038], [4.576, 9.761, 17.231], [7.214, 0.984, 15.386], [7.685, 9.979, 18.021], [0.822, 9.95, 18.175], [10.216, 2.126, 14.58], [5.306, 4.376, 15.896], [5.142, 9.987, 15.235], [8.749, 9.462, 17.052], [5.158, 1.212, 16.866], [0.99, 1.008, 17.874], [0.858, 4.036, 13.41], [6.354, 9.348, 17.648], [1.058, 1.506, 19.347], [-0.244, 1.56, 17.187], [7.45, 3.468, 14.631], [7.525, 5.689, 15.679], [9.133, 5.688, 15.576], [4.074, -0.118, 18.819], [0.963, 5.852, 13.728], [1.047, 2.647, 14.067]]}, "notes_on_the_results": {"note": "This is one small cell. Its step scatters from cell to cell by 0.6 to 1.2 V, depending on the layer, so only the mean of many is a prediction. A state's shares are as the DFT code divides it among the atoms, and another division would give other shares. In 32 of the 112 cells in the mean, cutting 3 bonds or fewer would part the two films. The other 80 have a mean shift of −0.44 ± 0.11 V."}, "run_times": ["melt and quench of 2 cells with the learned potential PET-MAD, 64 runs (171 atoms): 2,286 to 6,537 s each on 4 vCPUs (AMD EPYC, Intel Xeon).", "r²SCAN relaxation, 127 runs (171 atoms): 95 to 1,172 s each on 16 vCPUs (AMD EPYC, Intel Xeon).", "HSE06 single point, 3 runs (171 atoms): 509 to 821 s each on 16 vCPUs (AMD EPYC, Intel Xeon)."]}